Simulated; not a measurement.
{"formula": "TbCrO3", "space_group": "Pnma", "property": "effective masses", "method": {"name": "r²SCAN+U without spin–orbit coupling or phonons, as the bare bands' conductivity masses, averaged over each edge's carriers at 300 K", "program": "Our DFT code and BoltzTraP2 26.3.1"}, "notes": ["A carrier's mass is the harmonic mean over directions.", "The distance to the next band is the least at one k-point, among the states within 0.1 eV of the edge.", "Real 4f levels, which are left out, can lie within the gap, and then take the place of a band edge.", "The moments are held in their order, which a real crystal may have lost at 300 K. Another order, even of nearly the same energy, can halve or double a heavy mass.", "These masses can depend strongly on the U, and with the same U two codes differed by a quarter in one of our tests. Real carriers in such a crystal may hop as small polarons, which are left out.", "Coordinates of k are in the reciprocal axes of the conventional cell.", "The remaining notes are on the crystal's structure and ground state.", "Tb is calculated as trivalent, with its 4f electrons held in the core, so their moment and levels are left out. Its PAW file is pslibrary's, regenerated with an added f projector that was set by agreement with VASP.", "Tb's filled 4f level can really lie above the anions' bands, and narrow the gap greatly.", "In our tests on oxides, the gap in r²SCAN with a U missed measured ones by 0.5 eV on average, and was about as often too wide as too narrow.", "r²SCAN+U can choose the wrong magnetic order, or give one to a crystal that really has none."], "caution": "Some of these results are doubtful; see the notes after them.", "values": {"electron_mass_mₑ": 1.3, "electron_masses_by_direction_mₑ": {"along a": 1.2, "along c": 1.2, "along b": 1.6}, "electron_density_of_states_mass_mₑ": 3.8, "effective_density_of_conduction_states_at_300_K_per_cm3": 1.9e+20, "conduction_bottom_at": "Γ", "distance_to_the_next_conduction_band_of_its_spin_eV": 0.0, "hole_mass_mₑ": 3.7, "hole_masses_by_direction_mₑ": {"along a": 3.3, "along c": 3.9, "along b": 4.1}, "hole_density_of_states_mass_mₑ": 7.5, "effective_density_of_valence_states_at_300_K_per_cm3": 5.1e+20, "valence_top_at": "zone-boundary point k = (0.5, 0, 0.5)", "distance_to_the_next_valence_band_of_its_spin_eV": 0.0}, "structure": {"cell": {"a": 5.535, "b": 7.563, "c": 5.259}, "sites": [["Tb", "4c", 0.0659, 0.25, 0.4825], ["Cr", "4a", 0, 0, 0], ["O", "4c", 0.4669, 0.25, 0.6031], ["O", "8d", 0.1996, 0.553, 0.6953]], "relaxed_in": "r²SCAN+U (U = 1 eV on Cr)", "starting_structure": "a calculated one from the Materials Project"}, "ground_state": {"method": "r²SCAN+U", "program": "our DFT code", "energy_above_hull_meV_per_atom": 0, "magnetic_order_without_4f_moments": "antiferromagnetic"}, "notes_on_the_results": {"notes": ["Two bands of one spin meet at the valence top."], "on_the_method": {"known_error": "We have no test on magnets or on bands as narrow as its holes', whose masses depend strongly on the functional and the U, and whose real carriers often hop as small polarons."}}, "run_times": {"this_property": ["Our DFT code, r²SCAN+U single point with band energies, 7 runs (20 atoms, 200 k-points, spin-polarised): from 17 s (bands at 1 k-point) to 51 s (bands at 320 k-points) on 16 vCPUs (AMD EPYC), summing to 4.0 min.", "BoltzTraP2, band interpolation and Boltzmann transport (20 atoms, 18 bands, 628 irreducible k-points): 37 s on 4 vCPUs (AMD EPYC).", "Together these used 67 vCPU-minutes."]}}